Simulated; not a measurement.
{"formula": "Ca8N4Se", "space_group": "F-43m", "property": "phonon spectrum", "method": {"name": "harmonic phonons by finite displacements in r²SCAN", "program": "The DFT code for the forces and phonopy 4.13 for the interpolation, with our own scripts for the force constants and sums", "known_error": "In our tests of r²SCAN on insulators without moments, the highest optical frequency at Γ, without any longitudinal shift, was typically 1.3% from the measured one (91 crystals) and the entropy at 298 K 1.2% (62), with nine in ten within about 6 and 4%, but one soft polar mode was 30% too low."}, "notes": ["The force constants are from frozen waves at 3 distinct wavevectors, on a superlattice that is at least 15 Å across.", "The LO–TO splitting is from Born charges and ε∞ found by perturbation theory with r²SCAN.", "The sums over the modes are given whether or not the crystal survives to each temperature, and leave out anharmonicity and thermal expansion.", "An instability between the calculated wavevectors could be missed, as could a weak one to a uniform strain.", "The Debye temperature is that of a Debye spectrum with the same mean frequency, and can lie far from the usual one, which rests on the sound waves.", "The dispersion's lines are in the reciprocal axes of the conventional cell, and run from Γ up to the wave that doubles the primitive cell. A point with * is interpolated, which is least sure for the lowest branches, and can make a real mode imaginary. At ζ = 0 the longitudinal modes have their shift for that direction."], "structure": {"cell": {"a": 10.618}, "sites": [["Ca", "16e", 0.1467, 0.1467, 0.1467], ["Ca", "16e", 0.6078, 0.6078, 0.6078], ["N", "16e", 0.3759, 0.3759, 0.3759], ["Se", "4a", 0, 0, 0]], "relaxed_in": "r²SCAN", "starting_structure": "a calculated one from the Alexandria database"}, "values": {"has_imaginary_modes": false, "highest_frequency_cm-1": 482, "optical_frequencies_at_gamma_cm-1": [93, 93, 93, 129, 129, 129, 140, 140, 140, 162, 162, 178, 178, 178, 223, 223, 252, 252, 252, 269, 269, 269, 287, 297, 297, 297, 318, 318, 318, 332, 332, 363, 411, 411, 411, 482], "frequencies_at_zone_boundary_cm-1": {"L": [37, 37, 91, 91, 108, 123, 125, 125, 143, 145, 150, 150, 173, 173, 177, 186, 186, 211, 211, 224, 239, 239, 268, 276, 282, 294, 294, 298, 298, 318, 318, 352, 352, 355, 387, 387, 421, 452, 481], "X": [48, 48, 101, 101, 116, 126, 137, 137, 138, 141, 151, 151, 167, 176, 176, 192, 199, 203, 207, 227, 227, 236, 272, 276, 289, 289, 291, 298, 298, 305, 354, 356, 356, 380, 380, 383, 403, 452, 462]}, "dispersion_cm-1": {"(ζ, 0, 0)": {"ζ = 0": [0, 0, 0, 93, 93, 99, 129, 129, 129, 140, 140, 140, 162, 162, 178, 178, 178, 223, 223, 252, 252, 253, 269, 269, 269, 287, 297, 297, 297, 318, 318, 332, 332, 363, 377, 411, 411, 458, 482], "ζ = 1/2*": [38, 38, 73, 95, 95, 117, 129, 133, 133, 137, 143, 143, 172, 176, 176, 180, 181, 215, 218, 239, 239, 242, 277, 280, 286, 286, 289, 295, 295, 322, 329, 329, 346, 355, 401, 401, 410, 441, 479], "ζ = 1": [48, 48, 101, 101, 116, 126, 137, 137, 138, 141, 151, 151, 167, 176, 176, 192, 199, 203, 207, 227, 227, 236, 272, 276, 289, 289, 291, 298, 298, 305, 354, 356, 356, 380, 380, 383, 403, 452, 462]}, "(ζ, ζ, 0)": {"ζ = 0": [0, 0, 0, 93, 93, 99, 129, 129, 129, 140, 140, 140, 162, 162, 178, 178, 178, 223, 223, 252, 252, 253, 269, 269, 269, 287, 297, 297, 297, 318, 318, 332, 332, 363, 377, 411, 411, 458, 482], "ζ = 1/2*": [37, 64, 86, 90, 111, 118, 121, 132, 137, 144, 149, 150, 172, 173, 180, 186, 187, 211, 212, 227, 236, 239, 273, 276, 283, 292, 292, 296, 312, 315, 322, 336, 354, 356, 387, 397, 424, 445, 475], "ζ = 1": [48, 48, 101, 101, 116, 126, 137, 137, 138, 141, 151, 151, 167, 176, 176, 192, 199, 203, 207, 227, 227, 236, 272, 276, 289, 289, 291, 298, 298, 305, 354, 356, 356, 380, 380, 383, 403, 452, 462]}, "(ζ, ζ, ζ)": {"ζ = 0": [0, 0, 0, 93, 93, 99, 129, 129, 129, 140, 140, 140, 162, 162, 178, 178, 178, 223, 223, 252, 252, 253, 269, 269, 269, 287, 297, 297, 297, 318, 318, 332, 332, 363, 377, 411, 411, 458, 482], "ζ = 1/4*": [26, 26, 74, 92, 92, 117, 125, 129, 129, 143, 144, 144, 170, 170, 178, 178, 181, 218, 218, 240, 244, 244, 269, 282, 286, 286, 289, 296, 296, 319, 319, 336, 336, 355, 401, 402, 402, 457, 481], "ζ = 1/2": [37, 37, 91, 91, 108, 123, 125, 125, 143, 145, 150, 150, 173, 173, 177, 186, 186, 211, 211, 224, 239, 239, 268, 276, 282, 294, 294, 298, 298, 318, 318, 352, 352, 355, 387, 387, 421, 452, 481]}}, "density_of_states": {"bin_width_cm-1": 25, "percent_of_modes": [0, 3, 2, 5, 7, 12, 6, 9, 6, 6, 3, 14, 5, 4, 6, 4, 2, 3, 2, 1]}, "mean_frequency_cm-1": 236, "mean_frequency_by_element_cm-1": {"Ca": 197, "N": 341, "Se": 127}, "debye_temperature_of_the_mean_frequency_K": 452, "widest_gap_cm-1": 15, "branch_groups": [{"branches": 22, "range_cm-1": [0, 253], "kinetic_energy_percent": {"Ca": 83, "Se": 12}}, {"branches": 17, "range_cm-1": [268, 482], "kinetic_energy_percent": {"N": 64, "Ca": 33}}], "zero_point_energy_meV_per_atom": 43.8, "vibrational_free_energy_meV_per_atom": {"50 K": 43, "100 K": 41, "200 K": 27, "298 K": 4, "600 K": -107, "1000 K": -314}, "vibrational_entropy_J_per_K_mol_atoms": {"50 K": 2.2, "100 K": 7.5, "200 K": 18.4, "298 K": 26.7, "600 K": 43.0, "1000 K": 55.5}, "isochoric_heat_capacity_J_per_K_mol_atoms": {"50 K": 4.4, "100 K": 11.6, "200 K": 19.3, "298 K": 22.1, "600 K": 24.2, "1000 K": 24.7}, "isochoric_specific_heat_at_298_K_J_per_g_K": 0.629, "mean_on_site_force_constant_N_per_m": {"Ca": 107, "N": 102, "Se": 108}, "rms_displacement_along_one_axis_at_298_K_Å": {"Ca": 0.112, "N": 0.11, "Se": 0.135}, "rms_displacement_along_one_axis_at_0_K_Å": {"Ca": 0.052, "N": 0.064, "Se": 0.05}}, "ground_state": {"method": "r²SCAN", "program": "dft", "energy_above_hull_meV_per_atom": 82, "magnetic_order": "none"}, "notes_on_the_results": {"notes": ["The optical frequencies at Γ are without the shift of the longitudinal modes, which takes none above the highest.", "The zone's boundary is listed only where a wave doubles the cell. The softest mode there has 58% of its kinetic energy on Ca and 34% on Se, and moves the atoms mostly across the wavevector. Se moves furthest.", "The remaining notes are on the crystal's structure and ground state.", "At its size, the gap in r²SCAN is typically 20 to 40% too narrow, by our tests, and can be under half the real one."]}, "run_times": {"this_property": ["r²SCAN single point, 7 runs (13 atoms, 4×4×4 k-mesh): 13 to 25 s each on 4 vCPUs (AMD EPYC), summing to 2.6 min.", "r²SCAN single point, 17 runs (26 atoms, 32 k-points): 14 to 22 s each on 16 vCPUs (AMD EPYC), summing to 4.6 min.", "r²SCAN DFPT permittivity and Born charges with their ground state (13 atoms, 4×4×4 k-mesh, further k-points of its own for the field's response): 16 s on 16 vCPUs (AMD EPYC).", "phonopy, phonon spectrum and thermal properties from given force constants (13 atoms): 3 s on 4 vCPUs (AMD EPYC).", "phonopy, phonon density of states from given force constants (13 atoms): 3 s on 4 vCPUs (AMD EPYC).", "phonopy, phonon dispersion from given force constants (13 atoms): 2 s on 4 vCPUs (AMD EPYC).", "Together these used 89 vCPU-minutes."]}}